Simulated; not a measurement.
{"formula": "BaCuO2(O2)", "space_group": "P-1", "property": "effective masses", "method": {"name": "r²SCAN without spin–orbit coupling or phonons, as the bare bands' conductivity masses, averaged over each edge's carriers at 300 K", "program": "The DFT code and BoltzTraP2 26.3.1", "known_error": "We have no test on magnets or on bands as narrow as its electrons' and holes', whose masses depend strongly on the functional, and whose real carriers often hop as small polarons."}, "notes": ["A carrier's mass is the harmonic mean over directions.", "The distance to the next band is the least at one k-point, among the states within 0.1 eV of the edge.", "The moments are held in their order, which a real crystal may have lost at 300 K. Another order, even of nearly the same energy, can halve or double a heavy mass.", "Values are capped at 50 mₑ. A heavier mass is only rough, and the interpolation's noise can make it far too light.", "Coordinates of k are in the reciprocal axes of the conventional cell.", "The remaining notes are on the crystal's structure and ground state.", "Where the moments lie on non-metals, the gap in r²SCAN can be far narrower than a hybrid functional's.", "r²SCAN can choose the wrong magnetic order, or give one to a crystal that really has none."], "caution": "Some of these results are doubtful; see the notes after them.", "structure": {"cell": {"a": 4.626, "b": 5.967, "c": 6.835, "alpha": 72.58, "beta": 86.85, "gamma": 85.14}, "sites": [["Ba", "2i", 0.22, 0.0949, 0.2058], ["Cu", "2i", 0.1868, 0.3914, 0.6494], ["O", "2i", 0.0675, 0.6947, 0.5058], ["O", "2i", 0.2622, 0.0988, 0.8063], ["O", "2i", 0.3229, 0.6162, 0.1267], ["O", "2i", 0.4649, 0.518, 0.7711]], "relaxed_in": "r²SCAN", "starting_structure": "a calculated one from the Alexandria database"}, "values": {"electron_mass_mₑ": 5.3, "electron_masses_by_direction_mₑ": {"at 38° from a": 3.2, "at 41° from c": 4.2, "at 5° from the normal to the ac plane": "over 50"}, "electron_density_of_states_mass_mₑ": 5.9, "effective_density_of_conduction_states_at_300_K_per_cm3": 3.6e+20, "conduction_bottom_at": "Γ", "distance_to_the_next_conduction_band_of_its_spin_eV": 0.39, "hole_mass_mₑ": 3.6, "hole_masses_by_direction_mₑ": {"at 33° from the normal to the bc plane": 2.2, "at 34° from b": 4.4, "at 6° from c": 5.9}, "hole_density_of_states_mass_mₑ": 5.7, "effective_density_of_valence_states_at_300_K_per_cm3": 3.4e+20, "valence_top_at": "near k = (−0.21, 0.18, 0.36)", "distance_to_the_next_valence_band_of_its_spin_eV": 0.12}, "ground_state": {"method": "r²SCAN", "program": "dft", "energy_above_hull_meV_per_atom": 83, "magnetic_order": "antiferromagnetic"}, "notes_on_the_results": {"notes": ["Electrons, whose edge lies at Γ: 3.19 mₑ at 38° from a, 4.20 at 41° from c and 52 at 5° from the normal to the ac plane, with a harmonic mean of 5.26. Their density-of-states mass, with all bands and valleys, is 5.93 mₑ. At the edge's own wavevector, the next band of its spin lies 0.55 eV higher. Among the states within 0.1 eV of the edge, that vertical distance falls to about 0.39 eV.", "HSE06 puts the conduction bottom near k = (0, 0.33, 0), so the electrons' masses may differ from these.", "The gap of these bands, 0.88 eV, is well under HSE06's, 2.58, so their edges may be other states than the real ones, or have other shapes."]}, "run_times": {"this_property": ["r²SCAN single point with band energies, 6 runs (12 atoms, 240 k-points, spin-polarised): from 23 s (bands at 20 k-points) to 55 s (bands at 320 k-points) on 16 vCPUs, summing to 4.1 min.", "BoltzTraP2, band interpolation and Boltzmann transport (12 atoms, 14 bands, 444 irreducible k-points): 15 s on 4 vCPUs (Intel Xeon).", "Together these used 67 vCPU-minutes."]}}